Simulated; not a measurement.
{"formula": "EuNi5", "space_group": "P6/mmm", "property": "magnetic ground state among collinear orders", "method": {"name": "r²SCAN", "program": "dft", "known_error": "On metals of V to Ni other than oxides and halides in our tests, it told rightly whether a magnet has a net moment or is an antiferromagnet in 82 of 96, made strong magnets' net moments 14% too large on average, and gave moments to 13 of 22 that have no magnetic order. Its competing phases and elements may have used one too. Put on one zero, their energies agreed within 0.13 meV per atom in nine of ten, but about one magnetic run in fifty ended in another state."}, "notes": ["The moments are spins alone, and a site's is that within a sphere whose radius is about 0.4 of its atom's shortest bond.", "A label such as Ni1 counts that element's sites, in the structure's order.", "The polarisation is averaged over about 0.1 eV.", "Moments that are too large can reverse the polarisation's sign, as they do in iron.", "Eu's filled 4f levels lie too high, and can add states of one spin at the Fermi level, so the polarisation may be far too large.", "r²SCAN puts Eu's filled 4f levels too high, which narrows the gap of a compound of divalent Eu or closes it, and its volume can be 5% too small. It also binds trivalent Eu too weakly, by about 0.6 eV for each Eu atom beyond its usual error, in our test against measurement.", "In our tests r²SCAN made most magnetic metals' net moments too large, a few by over half. A weak moment can be several times too large, and even a large one may not be real."], "caution": "Some of these results are doubtful; see the notes after them.", "structure": {"cell": {"a": 4.928, "c": 3.899}, "sites": [["Eu", "1a", 0, 0, 0], ["Ni", "2c", "1/3", "2/3", 0], ["Ni", "3g", 0.5, 0, 0.5]], "relaxed_in": "r²SCAN", "starting_structure": "a measured one from the Crystallography Open Database"}, "values": {"magnetic_order": "ferrimagnetic", "kind_of_order_is_decided_in_this_method": true, "net_moment_μB_per_formula_unit": 4.34, "magnetisation_T": 0.62, "site_moments_μB": {"Eu": 6.6, "Ni1": -0.57, "Ni2": -0.61}, "spin_polarisation_at_fermi_level_percent": 83, "list_of_orders": [{"order": "the ground state's order (spins opposed in none of the Ni1–Ni2 pairs at 2.41 Å and all of the Eu–Ni1 pairs at 2.84 Å)", "energy_meV_per_magnetic_atom": -30}, {"order": "parallel spins (0.5 μB on Ni)", "energy_meV_per_magnetic_atom": -1.0}, {"order": "spins opposed in half of the Ni1–Ni2 pairs at 2.41 Å and all of the Eu–Ni1 pairs at 2.84 Å (0.4 μB on Ni)", "energy_meV_per_magnetic_atom": 12.6}]}, "ground_state": {"method": "r²SCAN", "program": "dft", "energy_above_hull_meV_per_atom": 0}, "notes_on_the_results": {"notes": ["By their coarse meshes of k-points, the list's energies can be several meV off.", "Spins are parallel out to 2.46 Å, and opposed in all of the Eu–Ni1 pairs at 2.85 Å and in none of the Ni1–Ni1 pairs at 2.85 Å.", "This is the lowest state found from 14 collinear starts. The list's distances and energies, per Eu or Ni atom, are from rougher runs with fewer k-points, on the structure relaxed from parallel spins. With the two compared states relaxed and with the full k-points, this state lies 30 meV per Eu or Ni atom below the state that is the list's zero."]}}